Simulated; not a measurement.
{"formula": "NaBr", "space_group": "Fm-3m", "property": "the elastic constants, and the bulk, shear and Young's moduli", "method": {"name": "small strains, starting from the crystal as relaxed in BEEF-vdW", "program": "VASP 6.6.1", "run_in": "BEEF-vdW", "as_run": ["VASP strained the relaxed crystal, in BEEF-vdW."], "in_general": "The cell is strained slightly along each independent direction, its atoms are relaxed, and the elastic constants are read from the stresses, in the ground state's own method and magnetic order. The moduli are Hill's means for a dense polycrystal at 0 K. They say how a perfect crystal gives at first, and nothing of when it yields or breaks. Our DFT code, VASP or ABINIT gives the forces and stresses, and our own scripts fit the constants to them. Outside our DFT code they also relax the atoms, and they correct VASP's stress for its cutoff."}, "notes": ["VASP strained the relaxed crystal, in BEEF-vdW."], "values": {"bulk_modulus_in_GPa": 19, "shear_modulus_in_GPa": 12, "Young's_modulus_in_GPa": 30}, "structure": {"cell": {"a": 6.044}, "sites": [["Na", "4a", 0, 0, 0], ["Br", "4b", 0.5, 0.5, 0.5]], "relaxed_in": "BEEF-vdW", "starting_structure": "a measured one from the Crystallography Open Database"}, "notes_on_the_results": {"notes": ["Elastic constants in GPa (atoms relaxed under strains of about 1%): C₁₁ = 40.0, C₁₂ = 8.9, C₄₄ = 10.2.", "A polycrystal, by Hill's mean: bulk modulus 19.3 GPa, shear modulus 12.1 GPa, Young's modulus 30.1 GPa, Poisson's ratio 0.24."]}, "run_times": {"this_calculation": ["The learned potential PET-OMat, finite-difference Hessian to precondition DFT's relaxation, 2 runs (2 atoms): 1 s each on 4 vCPUs (AMD EPYC).", "VASP, BEEF-vdW relaxation in a fixed cell for the elastic constants, 2 runs (2 atoms, 7×7×7 k-mesh, 1 step): 15 to 98 s each on 16 vCPUs (Intel Xeon).", "Together these used 30 vCPU-minutes."]}}